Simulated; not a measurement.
{"formula": "MgZnS2", "space_group": "P-4m2", "property": "point defect", "of": {"defect": "interstitial S"}, "method": {"name": "HSE06 supercell at one k-point, with the atoms held where r²SCAN left them after a search in PBEsol, and corrected for its size", "program": "VASP 6.6.1, with our DFT code for the band gap and the permittivities, and pydefect 0.10.1 for the correction", "known_error": "This sort of defect wasn't checked systematically, but donors' levels deeper than 0.1 eV were 0.3 eV from measured ones on average, and anion vacancies' 0.5 eV."}, "notes": ["Charges from +4 to −2 were calculated, in a supercell of 48 atoms whose images lie 10.3 Å apart. There, at one mean-value k-point, away from Γ, VASP relaxed 25 defect structures with PBEsol, and then, with r²SCAN, the best at each charge that the defect held. A relaxation stops, often at its first step in the second functional, once it is predicted to gain under 4 meV more in the first or 8 meV in the second, and that gain is counted. One that runs out of steps may have up to 50 meV left. The size correction (after Kumagai and Oba) uses a static permittivity of 7.2 to 7.5 by axis.", "VASP then ran HSE06 on six of the defect's structures and on the perfect cell, with the atoms held. Those are the states that were stable in r²SCAN or might become so, and the hybrid hasn't tested any other charge. The valence-band top is the perfect cell's highest level, moved by r²SCAN's step from its k-point to the true top, and the gap of 3.8 eV is HSE06's by our DFT code.", "Each charge's spin was chosen at a k-point that splits degenerate levels, and in PBEsol unless another came close there, so a higher one may be the true one. Only its likeliest places were calculated, so a lower one may have been missed. Only the nearest neighbours are listed, so longer bonds may be left out.", "The remaining notes are on the crystal's structure and ground state.", "The gap in r²SCAN is typically 20 to 30% too narrow, by our tests."], "caution": "Some of these results are doubtful; see the notes after them.", "structure": {"cell": {"a": 3.901, "c": 5.545}, "sites": [["Mg", "1a", 0, 0, 0], ["Zn", "1c", 0.5, 0.5, 0.5], ["S", "2g", 0, 0.5, 0.2626]], "relaxed_in": "r²SCAN", "starting_structure": "a calculated one from the Materials Project"}, "values": {"host_band_gap_eV": 3.81, "stable_charges": [1, 0, -2], "transition_levels": [{"charges": "+1/0", "above_valence_band_eV": 0.36, "below_conduction_band_eV": 3.45}, {"charges": "0/-2", "above_valence_band_eV": 3.36, "below_conduction_band_eV": 0.45}]}, "ground_state": {"method": "r²SCAN", "program": "our DFT code", "energy_above_hull_meV_per_atom": 31, "magnetic_order": "none"}, "notes_on_the_results": {"notes": ["As the Fermi level rises through the gap, the defect's charge goes from +1 to 0, then −2. (+1/0) lies 0.36 eV above the valence-band top and 3.45 eV below the conduction-band bottom. (0/−2) lies 3.36 eV above the valence-band top and 0.45 eV below the conduction-band bottom. It takes more than one electron at once (negative U), and there the charge −1 lies 0.21 eV higher.", "Counting from the valence-band top, the study from r²SCAN's energies, in the same gap, has (+1/0) at 0.49 eV; (0/−2) at 3.32 eV.", "At a charge of −2, it has 1 Zn at 2.35 Å and 4 Mg at 2.46 to 2.53 Å. At a charge of 0, it has 1 S at 2.10 Å, 1 Zn at 2.29 Å and 1 Mg at 2.53 Å, and one S atom has moved 1.1 Å away from it. At a charge of +1, with one unpaired electron and 65% of the atoms' spin on two S, it has 1 S at 2.03 Å and 1 Zn at 2.39 Å, and one S atom has moved 1.1 Å away from it.", "Not every starting structure settled in the search for a distortion that traps a hole at a charge of −2, so a lower state at a charge of −1 may have been missed.", "HSE06 often makes so wide a gap too narrow, by a few tenths of an eV or, in the widest, by over 2 eV, so levels may lie further from one edge or both than is given, and one just inside the true gap may be missed."]}, "run_times": {"this_property": ["Our DFT code, r²SCAN single point (4 atoms, 96 k-points): 4 s on 4 vCPUs (AMD EPYC).", "Our DFT code, HSE06 single point (4 atoms, 64 k-points): 4 s on 16 vCPUs (AMD EPYC).", "Our DFT code, r²SCAN single point with band energies (4 atoms, 216 k-points, bands at 4 k-points): 5 s on 4 vCPUs (Intel Xeon 6975P-C).", "Our DFT code, r²SCAN DFPT Γ-point phonons, permittivity and Born charges with their ground state (4 atoms, 96 k-points, further k-points of its own for the field's response): 24 s on 4 vCPUs (Intel Xeon 6975P-C).", "pydefect, finite-size charge corrections, 39 runs: 1 to 3 s each on 4 vCPUs, summing to 81 s.", "Its runs, timed or not, include those on the perfect crystal, and the semilocal search for the defect's structures."]}}